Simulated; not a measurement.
{"formula": "Cs2PbMnCl6", "space_group": "Fm-3m", "property": "relaxed structure and formation energy", "method": {"name": "r²SCAN+U+rVV10 (U = 1.7 eV on Mn)", "program": "dft", "known_error": "On oxides and halides with a U in our tests, it missed measured formation enthalpies by 0.03 eV per atom and volumes by 2% on average. Its competing phases and elements may have used any of our builds. Put on one zero, their energies agreed within 0.13 meV per atom in nine of ten, but about one magnetic run in fifty ended in another state."}, "notes": ["A learned potential took the relaxation's first steps, and DFT finished it. No distortion of lower symmetry was looked for, except any that an order of spins or orbitals brings, so the crystal may be unstable against one.", "The values with spin–orbit coupling rest on a further run, with no atom moved and the spins started along c. All the others leave it out. In our tests on four compounds of Pb, formation energies lay 0.12 eV per atom below measured enthalpies on average without the coupling, and 0.03 below with it.", "The hull is built from a list of measured and predicted phases of these elements, in the same method. Most of those were relaxed by a learned potential and then loosely by DFT, which in a few left the potential's cell as it was.", "The energies of the metals with a U, and of O₂, F₂ and Cl₂, each have a shift that is fitted to measured formation enthalpies.", "The formation energy is relative to bcc Cs, fcc Pb, Mn's fitted energy and Cl₂'s fitted energy.", "Our list of phases has no other structure of this formula, so none was compared.", "Its gap is called direct or indirect in the zone of the magnetic cell, which is twice as large as the crystal's primitive cell and folds its bands.", "In our tests on five chlorides and bromides, the gap in r²SCAN with a U was up to 1.5 eV too narrow.", "With spin–orbit coupling a gap in r²SCAN+U+rVV10 is usually too narrow, so it needn't be nearer the real one than the gap without.", "r²SCAN+U+rVV10 can choose the wrong magnetic order, or give one to a crystal that really has none."], "values": {"formation_energy_eV_per_atom": -1.868, "energy_above_hull_meV_per_atom": 8, "band_gap_eV": 3.5, "gap_is_direct": false, "least_direct_gap_eV": 3.55, "density_g_per_cm3": 4.03, "volume_Å3_per_atom": 30.5, "magnetic_order": "antiferromagnetic", "kind_of_order_is_decided_in_this_method": true, "net_moment_μB_per_formula_unit": 0.0, "formation_energy_with_spin_orbit_eV_per_atom": -1.837, "band_gap_with_spin_orbit_eV": 3.0, "dimensions_of_bonding": 3, "is_polar": false, "nearest_neighbours_Å": {"Mn–Cl": 2.52, "Pb–Cl": 2.83, "Cs–Cl": 3.78}, "neighbours": {"Cs": "12 Cl at 3.78 Å [CsCl₁₂ cuboctahedron]", "Pb": "6 Cl at 2.83 Å [PbCl₆ octahedron]", "Mn": "6 Cl at 2.52 Å [MnCl₆ octahedron]", "Cl": "1 Mn at 2.52 Å, 1 Pb at 2.83 Å (Mn–Cl–Pb 180°) and 4 Cs at 3.78 Å"}, "lowest_mixture_of_other_formulas": [{"formula": "CsPb2Cl5", "space_group": "I4/mcm", "share_of_atoms": 0.4, "formation_energy_eV_per_atom": -1.64, "structure_is_from": "the Materials Project"}, {"formula": "Cs2MnCl4", "space_group": "I4/mmm", "share_of_atoms": 0.35, "formation_energy_eV_per_atom": -2.071, "structure_is_from": "the Materials Project"}, {"formula": "CsMnCl3", "space_group": "R-3m", "share_of_atoms": 0.25, "formation_energy_eV_per_atom": -1.982, "structure_is_from": "the Materials Project"}], "energy_above_that_mixture_meV_per_atom": 8}, "structure": {"cell": {"a": 10.686}, "sites": [["Cs", "8c", 0.25, 0.25, 0.25], ["Pb", "4a", 0, 0, 0], ["Mn", "4b", 0.5, 0.5, 0.5], ["Cl", "24e", 0.2644, 0, 0]], "relaxed_in": "r²SCAN+U+rVV10 (U = 1.7 eV on Mn)", "before_relaxation": {"source": "a calculated one from the Alexandria database", "space_group": "Fm-3m", "cell": {"a": 10.839}, "sites": [["Cs", "8c", 0.25, 0.25, 0.25], ["Pb", "4a", 0, 0, 0], ["Mn", "4b", 0.5, 0.5, 0.5], ["Cl", "24e", 0.2658, 0, 0]]}}, "notes_on_the_results": {"notes": ["Through its 6 Cl, Pb shares corners with 6 Mn. Through its 6 Cl, Mn shares corners with 6 Pb. That count leaves out Cs.", "The relaxed crystal is itself among the listed phases, one from Alexandria.", "Occupations of the d shells' natural orbitals, out of 1 for each spin, with U = 1.7 eV on Mn: Mn, majority 1.00 × 3, 0.99 × 2 and minority 0.10 × 2, 0.03 × 3."]}, "run_times": {"relaxation_and_ground_state": ["The learned potential PET-OMat, first guess at the structure, which DFT may not use (10 atoms): 11 s on 4 vCPUs (AMD EPYC).", "r²SCAN+U+rVV10 single point, 5 runs (10 atoms, spin-polarised): from 5 s (3×3×3 k-mesh, light settings) to 13 s (5×5×5 k-mesh) on 4 vCPUs, summing to 48 s.", "r²SCAN+U+rVV10 single point, 3 runs (20 atoms, spin-polarised): from 6 s to 8 s (both of those: 32 k-points, light settings) on 16 vCPUs, summing to 21 s.", "r²SCAN+U+rVV10 relaxation (10 atoms, 3×3×3 k-mesh, spin-polarised, 5 steps): 16 s on 4 vCPUs (AMD EPYC).", "r²SCAN+U+rVV10 single point with band energies, 4 runs (20 atoms, spin-polarised): from 6 s (16 k-points, bands at 7 k-points) to 27 s (64 k-points, bands at 27 k-points) on 16 vCPUs, summing to 58 s.", "r²SCAN+U+rVV10+SOC single point with band energies, 2 runs (20 atoms, 16 k-points): 20 s (with a search for the band edges over many further k-points) and 32 s (bands at 7 k-points) on 16 vCPUs (AMD EPYC).", "Together these used 40 vCPU-minutes."]}}